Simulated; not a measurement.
{"formula": "Sr2MnZrS5", "space_group": "Cmc2_1", "property": "band gap", "method": {"name": "HSE06, without phonons or spin–orbit coupling", "program": "dft", "known_error": "In our tests on eight chalcogenides of divalent manganese, HSE06 missed the measured gap by 0.3 eV on average, and was about 1 eV too narrow in the one oxide."}, "notes": ["Whether the gap is direct is judged in the zone of the magnetic cell, which is twice as large as the crystal's primitive cell and folds its bands.", "The remaining notes are on the crystal's structure and ground state.", "r²SCAN can choose the wrong magnetic order, or give one to a crystal that really has none."], "structure": {"cell": {"a": 3.927, "b": 17.093, "c": 12.513}, "sites": [["Sr", "4a", 0, 0.102, 0], ["Sr", "4a", 0, 0.127, 0.3634], ["Mn", "4a", 0, 0.4418, 0.2301], ["Zr", "4a", 0, 0.2127, 0.6528], ["S", "4a", 0, 0.062, 0.6238], ["S", "4a", 0, 0.2803, 0.014], ["S", "4a", 0, 0.3033, 0.2914], ["S", "4a", 0, 0.3581, 0.6743], ["S", "4a", 0, 0.501, 0.3972]], "relaxed_in": "r²SCAN", "starting_structure": "a calculated one from the Alexandria database"}, "values": {"band_gap_eV": 1.73, "gap_type": "indirect", "least_direct_gap_eV": 1.79}, "ground_state": {"method": "r²SCAN", "program": "dft", "energy_above_hull_meV_per_atom": 19, "band_gap_eV": 1.05, "magnetic_order": "antiferromagnetic"}, "run_times": {"this_property": ["HSE06 single point with band energies (36 atoms, 8 k-points, bands at 4 k-points, spin-polarised): 2.1 min on 32 vCPUs (AMD EPYC)."]}}